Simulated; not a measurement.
{"formula": "LiInSe2", "space_group": "R-3m", "property": "effective masses", "method": {"name": "r²SCAN without spin–orbit coupling or phonons, as the bare bands' conductivity masses, averaged over each edge's carriers at 300 K", "program": "The DFT code and BoltzTraP2 26.3.1", "known_error": "In our tests against HSE06 with spin–orbit coupling, r²SCAN's mean masses were 8% off for the electrons of 12 semiconductors and 13% off for the holes of nine, which were mostly too light."}, "notes": ["A carrier's mass is the harmonic mean over directions.", "The distance to the next band is the least at one k-point, among the states within 0.1 eV of the edge.", "Spin–orbit coupling on its heavy atoms can change the masses markedly.", "Coordinates of k are in the reciprocal axes of the conventional cell.", "The remaining notes are on the crystal's structure and ground state.", "A real form can lie above another if it is made at high pressure or temperature. DFT can also misrank two forms, as r²SCAN puts rutile above anatase, and hcp Co above bcc.", "The gap in r²SCAN is typically 20 to 30% too narrow, by our tests."], "caution": "The crystal's structure or ground state is in some doubt; see the notes after the results.", "structure": {"cell": {"a": 3.927, "c": 19.51}, "sites": [["Li", "3a", 0, 0, 0], ["In", "3b", 0, 0, 0.5], ["Se", "6c", 0, 0, 0.2477]], "relaxed_in": "r²SCAN", "starting_structure": "a calculated one from the Materials Project"}, "values": {"electron_mass_mₑ": 0.39, "electron_masses_by_direction_mₑ": {"in the ab plane": 0.36, "along c": 0.5}, "electron_density_of_states_mass_mₑ": 0.89, "effective_density_of_conduction_states_at_300_K_per_cm3": 2.1e+19, "conduction_bottom_at": "zone-boundary point k = (0, 0.5, 1)", "distance_to_the_next_conduction_band_eV": 2.68, "hole_mass_mₑ": 0.67, "hole_masses_by_direction_mₑ": {"in the ab plane": 0.54, "along c": 1.4}, "hole_density_of_states_mass_mₑ": 3.7, "effective_density_of_valence_states_at_300_K_per_cm3": 1.8e+20, "valence_top_at": "near k = (0, 0.14, 1.25)", "distance_to_the_next_valence_band_eV": 0.0}, "ground_state": {"method": "r²SCAN", "program": "dft", "energy_above_hull_meV_per_atom": 65, "magnetic_order": "none"}, "notes_on_the_results": {"notes": ["The remaining notes are on the crystal's structure and ground state.", "The crystal lies 65 meV per atom above another structure of this formula, one from the Materials Project in space group I-42d."]}, "run_times": {"this_property": ["r²SCAN single point with band energies, 6 runs (4 atoms, 108 k-points): from 4 s (bands at 1 k-point) to 10 s (bands at 320 k-points) on 4 vCPUs (AMD EPYC), summing to 40 s.", "BoltzTraP2, band interpolation and Boltzmann transport (4 atoms, 6 bands, 608 irreducible k-points): 18 s on 4 vCPUs (AMD EPYC).", "Together these used 3.9 vCPU-minutes."]}}